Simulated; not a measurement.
{"formula": "V2P3O10", "space_group": "P2_1/m", "property": "magnetic ground state among collinear orders", "method": {"name": "r²SCAN+U (U = 1 eV on V)", "program": "dft", "known_error": "On oxides and halides with a U in our tests, it told rightly whether a magnet has a net moment or is an antiferromagnet in 158 of 184, missed measured ordered moments by 0.3 μB on average, and gave an order to 10 of 11 that really have none. Its competing phases and elements may have used one too. Put on one zero, their energies agreed within 0.13 meV per atom in nine of ten, but about one magnetic run in fifty ended in another state."}, "notes": ["The moments are spins alone, and a site's is that within a sphere whose radius is about 0.4 of its atom's shortest bond.", "In our tests on oxides, the gap in r²SCAN with a U missed measured ones by 0.5 eV on average, and was about as often too wide as too narrow."], "caution": "Some of these results are doubtful; see the notes after them.", "values": {"magnetic_order": "antiferromagnetic", "kind_of_order_is_decided_in_this_method": true, "net_moment_μB_per_formula_unit": 0.0, "site_moments_μB": {"V": [1.86, -1.86]}, "list_of_orders": [{"order": "spins opposed in none of the V–V pairs at 2.87 Å, all at 3.31 Å, all at 4.74 Å and all at 6.08 Å", "energy_meV_per_magnetic_atom": -3.4}, {"order": "spins opposed in none of the V–V pairs at 2.87 Å, all at 3.31 Å, all at 4.74 Å and none at 6.08 Å", "energy_meV_per_magnetic_atom": -3.4}, {"order": "spins opposed in none of the V–V pairs at 2.87 Å, all at 3.31 Å, none at 4.74 Å and none at 6.08 Å", "energy_meV_per_magnetic_atom": -3.4}, {"order": "the ground state's order (spins opposed in none of the V–V pairs at 2.87 Å, all at 3.31 Å, none at 4.74 Å and all at 6.08 Å)", "energy_meV_per_magnetic_atom": -3.3}, {"order": "parallel spins", "energy_meV_per_magnetic_atom": 0}, {"order": "spins opposed in all of the V–V pairs at 2.87 Å, none at 3.31 Å, all at 4.74 Å and none at 6.08 Å", "energy_meV_per_magnetic_atom": 116}]}, "structure": {"cell": {"a": 4.748, "b": 8.324, "c": 8.94, "beta": 98.43}, "sites": [["V", "4f", 0.0391, 0.0777, 0.3356], ["P", "2e", 0.3293, 0.25, 0.8136], ["P", "2e", 0.4628, 0.25, 0.1483], ["P", "2e", 0.606, 0.25, 0.5447], ["O", "2e", 0.299, 0.25, 0.4614], ["O", "2e", 0.5099, 0.25, 0.9748], ["O", "2e", 0.5917, 0.25, 0.7188], ["O", "2e", 0.7781, 0.25, 0.2277], ["O", "4f", 0.1664, 0.0981, 0.7841], ["O", "4f", 0.2334, 0.5976, 0.4876], ["O", "4f", 0.3142, 0.0972, 0.1811]], "relaxed_in": "r²SCAN+U (U = 1 eV on V)", "starting_structure": "a calculated one from the Materials Project"}, "ground_state": {"method": "r²SCAN+U", "program": "dft", "energy_above_hull_meV_per_atom": 17}, "notes_on_the_results": {"notes": ["By their coarse meshes of k-points, the list's energies can be several meV off.", "Spins are parallel out to 2.87 Å, and opposed in all of the V–V pairs at 3.28 Å and in none at 4.75 Å. The spins form alternating (001) layers, 2.9 to 5.9 Å apart.", "No state is clearly lower than this one, of those found from 19 collinear starts. The list's distances and energies, per V, are from rougher runs with fewer k-points, on the structure relaxed from parallel spins. With the two compared states relaxed and with the full k-points, this state lies 4.0 meV per V below parallel spins. The list leaves out further states, from −1.2 up. In the list, the state at +116 is a metal.", "The electrons with a U may settle in several states, and this is the lowest that a search found in this cell."]}}